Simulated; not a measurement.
{"formula": "Sr5In2Sn", "space_group": "I4/mcm", "property": "magnetic moments under pressure", "method": {"name": "r²SCAN, from cells of slightly less and more volume with the shape and atoms relaxed, at 0 K", "program": "dft", "known_error": "In our tests of r²SCAN on three strongly magnetic metals, the net moment's fall with pressure was within 12% of the measured one in two of them, but three times too small in YFe₂, and in 29 crystals whose d ln m/d ln V was 1 or more, another meta-GGA found no magnetic order in half, and typically differed by a factor of two in the rest."}, "notes": ["The values leave out spin–orbit coupling."], "caution": "Some of these results are doubtful; see the notes after them.", "values": {"log_moment_slope_with_log_volume": -0.28, "hydrostatic_bulk_modulus_GPa": 25.1}, "structure": {"cell": {"a": 8.726, "c": 16.307}, "sites": [["Sr", "4c", 0, 0, 0], ["Sr", "16l", 0.1785, 0.6785, 0.1442], ["In", "8h", 0.386, 0.886, 0], ["Sn", "4a", 0, 0, 0.25]], "relaxed_in": "r²SCAN", "starting_structure": "a calculated one from the Alexandria database"}, "ground_state": {"method": "r²SCAN", "program": "dft", "energy_above_hull_meV_per_atom": 37, "magnetic_order": "ferromagnetic", "kind_of_order_is_decided_in_this_method": false}, "notes_on_the_results": {"notes": ["With 2% less and more volume (steps of 0.02 in ln V), and the shape and atoms relaxed, in the same magnetic order, the pressure changes by +0.52 and −0.48 GPa, which is a bulk modulus of 25.1 GPa. Each 1% of volume changes a by 0.28% and c by 0.44%.", "The integral of the spin density's size, which is 0.17 μB per atom, changes by +0.53% when squeezed and by −0.60% when stretched, so d ln m/d ln V is −0.28. The net moment changes by +0.013 and −0.013 μB per formula unit.", "Its elastic constants didn't settle whether the structure is mechanically stable, and these results are for it with its symmetry kept.", "The remaining notes are on the crystal's structure and ground state.", "The magnetic order is undecided, since a rougher run with opposed spins, which are slight within the atomic spheres, ended near or below parallel spins and wasn't followed up. DFT often gives a metal weak moments that the real one lacks, so this one's may not be real."]}, "run_times": {"this_property": ["r²SCAN relaxation in a fixed cell, 7 runs (16 atoms, 147 k-points, spin-polarised): from 28 s (1 step) to 1.7 min (4 steps) on 16 vCPUs (Intel Xeon), summing to 6.4 min."]}}